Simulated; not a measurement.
{"formula": "SrSn4Te5", "space_group": "Immm", "property": "Seebeck coefficient against doping and temperature", "of": {"carriers": "electrons"}, "method": {"name": "Boltzmann equation at a constant relaxation time, on HSE06's bands with spin–orbit coupling, as our own script fitted them to its levels and r²SCAN's", "program": "The DFT code and BoltzTraP2 26.3.1", "known_error": "In our tests on 16 doped crystals with gaps under 1 eV in r²SCAN, it missed 66 measured coefficients by 20 μV/K in the median, and nine in ten by under 70. Our checks add no k-points between the lines that a note describes, so a value can occasionally be off by several times what they show, above all where many bands cross near an edge, as in a supercell."}, "notes": ["Each mass is that of one parabolic band with as many electrons and the same conductivity or Seebeck coefficient. Those are of the electrons alone, and count the undoped crystal's own among them.", "The values without an axis are for grains of all orientations side by side.", "While one sign of carrier conducts, the coefficient depends on how the relaxation time changes with energy, and not on its length. The second set of values has scattering in proportion to the density of states, which in doped crystals missed measurements by more, nearly always falling short, and sometimes had the wrong sign.", "Doping only moves the Fermi level in the static crystal's bands, which is crude at 10²¹ per cm³. Phonon drag and polarons are left out, and whether the crystal can be so doped or so heated isn't calculated.", "The remaining notes are on the crystal's structure and ground state.", "The ground state's two gaps alone don't show whether spin–orbit coupling has inverted the bands.", "Without spin–orbit coupling, a narrow gap in r²SCAN+rVV10 of a compound of Sb, Te, Hg or Tl can be too wide as well as too narrow.", "With spin–orbit coupling a gap in r²SCAN+rVV10 is usually too narrow, unless the bands are inverted, so it needn't be nearer the real one than the gap without."], "caution": "Some of these results are doubtful; see the notes after them.", "values": {"net_doping_per_cm3": [1e+18, 1e+19, 1e+20, 1e+21], "seebeck_coefficient_microvolt_per_K": {"300 K": [-334, -182, -90, -39], "600 K": [-488, -318, -167, -81], "900 K": [-136, -383, -235, -121]}, "seebeck_coefficient_with_scattering_by_density_of_states_microvolt_per_K": {"300 K": [-235, -71, -26, 0], "600 K": [-330, -175, -55, -7], "900 K": [62, -212, -99, -23]}, "seebeck_coefficient_by_axis_microvolt_per_K": {"a": {"300 K": [-322, -166, -86, -47], "600 K": [-469, -306, -168, -94], "900 K": [-56, -376, -244, -134]}, "b": {"300 K": [-344, -195, -94, -34], "600 K": [-502, -327, -167, -68], "900 K": [-178, -385, -228, -102]}, "c": {"300 K": [-322, -163, -77, -51], "600 K": [-464, -295, -159, -122], "900 K": [-121, -386, -254, -174]}}, "conductivity_over_relaxation_time_1e18_per_ohm_m_s": {"300 K": [0.19, 1.7, 14, 87], "600 K": [0.15, 1.4, 12, 83], "900 K": [0.39, 1.2, 11, 80]}, "conductivity_over_relaxation_time_by_axis_1e18_per_ohm_m_s": {"a": {"300 K": [0.17, 1.4, 9.5, 68], "600 K": [0.12, 1.1, 8.7, 66], "900 K": [0.33, 0.92, 7.9, 65]}, "b": {"300 K": [0.33, 3.0, 28, 170], "600 K": [0.28, 2.7, 25, 150], "900 K": [0.69, 2.4, 21, 140]}, "c": {"300 K": [0.088, 0.76, 4.6, 28], "600 K": [0.058, 0.54, 4.1, 30], "900 K": [0.14, 0.44, 3.8, 34]}}, "undoped_seebeck_coefficient_microvolt_per_K": {"300 K": 145, "600 K": 52, "900 K": 16}, "undoped_seebeck_coefficient_with_scattering_by_density_of_states_microvolt_per_K": {"300 K": 420, "600 K": 244, "900 K": 146}, "undoped_seebeck_coefficient_by_axis_microvolt_per_K": {"a": {"300 K": 270, "600 K": 162, "900 K": 95}, "b": {"300 K": 57, "600 K": -19, "900 K": -29}, "c": {"300 K": 161, "600 K": 84, "900 K": 30}}, "undoped_conductivity_over_relaxation_time_1e18_per_ohm_m_s": {"300 K": 9.1e-05, "600 K": 0.034, "900 K": 0.38}, "undoped_conductivity_over_relaxation_time_by_axis_1e18_per_ohm_m_s": {"a": {"300 K": 9.1e-05, "600 K": 0.032, "900 K": 0.34}, "b": {"300 K": 0.00014, "600 K": 0.055, "900 K": 0.65}, "c": {"300 K": 4.2e-05, "600 K": 0.014, "900 K": 0.14}}, "undoped_carriers_of_each_sign_per_cm3": {"300 K": 190000000000000.0, "600 K": 9.7e+16, "900 K": 1.5e+18}, "fermi_level_above_the_conduction_band_bottom_eV": {"300 K": [-0.02, 0.05, 0.17, 0.41], "600 K": [-0.14, -0.01, 0.14, 0.39], "900 K": [-0.24, -0.11, 0.08, 0.36]}, "conductivity_mass_in_electron_masses": {"300 K": [0.15, 0.16, 0.2, 0.32], "600 K": [0.19, 0.2, 0.23, 0.34], "900 K": [0.23, 0.24, 0.26, 0.35]}, "seebeck_mass_in_electron_masses": {"300 K": [0.29, 0.38, 0.69, 1.3], "600 K": [0.55, 0.59, 0.77, 1.4], "900 K": [0.79, 0.81, 0.93, 1.5]}, "highest_power_factor_over_relaxation_time_1e10_W_per_m_K2_s": {"300 K": 14, "600 K": 55, "900 K": 120}, "doping_at_that_power_factor_per_cm3": {"300 K": 8e+20, "600 K": 1e+21, "900 K": 1e+21}, "seebeck_coefficient_at_that_power_factor_microvolt_per_K": {"300 K": -45, "600 K": -81, "900 K": -121}, "with_a_coefficient_of_at_least_100_microvolt_per_K": {"highest_power_factor_over_relaxation_time_1e10_W_per_m_K2_s": {"300 K": 12, "600 K": 46}, "doping_at_that_power_factor_per_cm3": {"300 K": 8e+19, "600 K": 5e+20}, "seebeck_coefficient_at_that_power_factor_microvolt_per_K": {"300 K": -102, "600 K": -101}}, "gap_of_these_bands_eV": 0.48}, "structure": {"cell": {"a": 4.526, "b": 6.401, "c": 22.737}, "sites": [["Sr", "2a", 0, 0, 0], ["Sn", "4i", 0, 0, 0.2024], ["Sn", "4i", 0, 0, 0.3989], ["Te", "2d", 0.5, 0, 0.5], ["Te", "4j", 0.5, 0, 0.1054], ["Te", "4j", 0.5, 0, 0.3013]], "relaxed_in": "r²SCAN+rVV10", "starting_structure": "a calculated one from the Alexandria database"}, "ground_state": {"method": "r²SCAN+rVV10", "program": "dft", "energy_above_hull_meV_per_atom": 28, "magnetic_order": "none"}, "notes_on_the_results": {"notes": ["The bands are r²SCAN's, corrected by a fit to HSE06's own levels at 36 k-points. Near the edges the fit misses a point that is left out of it by about 5 meV, on average.", "The bands have a gap of 0.48 eV.", "Within 0.3 eV of their bottom, the conduction bands have minima at a point near k = (0, 0.44, 0.01) (2 valleys) and at the zone-boundary point k = (0.5, 0.5, 0) (2 valleys, 0.10 eV higher). Here k is in the reciprocal axes of the conventional cell. Valleys with a barrier of under 15 meV between them count as one. Where two bands cross, the interpolation can make the crossing look like a valley.", "The sums count the calculated bands' states within 1.2 eV of the band edges, with BoltzTraP2's limit on the Fermi function's argument (fd._FD_XMAX) set to 60. For the second set, our script finds the mean squared velocity at each energy in bins of 0.005 meV, on up to eight randomly shifted k-meshes.", "BoltzTraP2 interpolated the bands from 1,894 k-points that symmetry leaves distinct, and misses further points near the edges by about 1 meV. The crystal's lattice planes lie up to 11.4 Å apart, so each k-point near a band edge was put on a line of 16 across the zone, at right angles to those planes. As a check, the sums were repeated with lines of half as many, and with a Fourier series that is smoother from one line to the next, each time with other random shifts. That changes the given tables of Seebeck coefficients and conductivities by 2% or less, with a coefficient's size taken as at least 86 μV/K and at most 500.", "The undoped crystal's own electrons and holes change the coefficient by 10 μV/K or more up to 10¹⁸ per cm³ at 600 K and up to 10¹⁹ at 900 K, and the second set's often at heavier doping and lower temperature too. Those values hang on the gap, and on giving electrons and holes the same relaxation time.", "The undoped values hang on the gap, and the coefficient above all on the assumption that electrons and holes have the same relaxation time. At 300 and 600 K they hold only for a perfect crystal, since a real one's defects can outnumber so few carriers.", "The highest power factor is sought among the dopings of 10¹⁷ to 10²¹ per cm³ that give the coefficient the carriers' own sign, and leave the Fermi level within 0.5 eV of the gap. At 600 and 900 K it is still rising at one of those limits. At 300 and 600 K its coefficient is under 100 μV/K in size, so the carriers' own conduction of heat would leave a poor thermoelectric."]}, "run_times": {"this_property": ["r²SCAN single point, 2 runs (10 atoms): 9 s (25 k-points) and 20 s (120 k-points) on 4 vCPUs (AMD EPYC).", "r²SCAN single point with band energies, 3 runs (10 atoms, 80 k-points): from 11 s (bands at 64 k-points) to 13 s (bands at 78 k-points) on 16 vCPUs (AMD EPYC), summing to 36 s.", "r²SCAN single point with band energies (10 atoms, 80 k-points, bands at 17 k-points): 19 s on 4 vCPUs (AMD EPYC).", "r²SCAN+SOC single point with band energies, 11 runs (10 atoms, 64 k-points): from 8 s (bands at 6 k-points) to 51 s (bands at 87 k-points) on 16 vCPUs, summing to 6.5 min.", "Gaussian-process model of a hybrid's correction to the bands, 3 runs: 2 s each on 4 vCPUs (AMD EPYC), summing to 6 s.", "HSE06+SOC single point with band energies, 3 runs (10 atoms, 15 k-points, light settings): from 91 s (bands at 12 k-points) to 1.7 min (bands at 9 k-points) on 32 vCPUs (Intel Xeon), summing to 4.8 min.", "r²SCAN+SOC single point with band energies, 14 runs (10 atoms, 64 k-points): from 54 s (bands at 96 k-points) to 4.2 min (bands at 97 k-points) on 16 vCPUs (Intel Xeon), summing to 25 min.", "BoltzTraP2, band interpolation and Boltzmann transport, 3 runs (10 atoms, 10 bands): from 31 s to 52 s (both of those: 1,894 irreducible k-points) on 4 vCPUs (AMD EPYC), summing to 2.0 min.", "BoltzTraP2, band interpolation and search for valleys (10 atoms, 10 bands, 549 irreducible k-points): 10 s on 4 vCPUs (AMD EPYC).", "Together these used 11 vCPU-hours."]}}